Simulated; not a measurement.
{"formula": "Li3Pm2TmSe6", "space_group": "C2/m", "property": "relaxed structure and formation energy", "method": {"name": "r²SCAN", "program": "our DFT code", "known_error": "On compounds of trivalent lanthanides with 4f in the core in our tests, it missed measured volumes by 1.5% and five formation enthalpies by 0.1 eV per atom on average. Its competing phases and elements may have used any of our builds. Put on one zero, their energies agreed within 0.13 meV per atom in nine of ten, but about one magnetic run in fifty ended in another state."}, "notes": ["A learned potential took the relaxation's first steps, and DFT finished it. No distortion of lower symmetry was looked for, except any that an order of spins or orbitals brings, so the crystal may be unstable against one.", "The hull is built from a list of measured and predicted phases of these elements, in the same method. Most of those were relaxed by a learned potential and then loosely by DFT, which in a few left the potential's cell as it was.", "The density takes Pm's mass number as 145.", "A label such as Li1 counts that element's sites, in the structure's order.", "The formation energy is relative to bcc Li, double hcp Pm, hcp Tm (taken without spin, though weak 5d moments would lower that metal by about 25 meV per atom in r²SCAN with 4f frozen) and trigonal Se.", "Our list of phases has no other structure of this formula, so none was compared.", "Pm and Tm are calculated as trivalent, with their 4f electrons held in the core, so those moments and levels are left out. Their PAW files are pslibrary's, regenerated with an added f projector that was set by agreement with VASP.", "Holding 4f in the core leaves false steps in formation energy from one lanthanide to the next. The energy above the hull mostly cancels these steps. A frozen 4f shell overstates the lanthanides' contraction. In our r²SCAN tests against measured cells, insulators' volumes were typically 2% too large with Pr or Nd and 1 to 2% too small with Dy to Tm, against 0.5% too large with Y, La or Lu. Tm's empty 4f level may really lie below the conduction band, and narrow the gap.", "Promethium has no stable isotope, so this crystal is radioactive.", "The gap in r²SCAN is typically 20 to 30% too narrow, by our tests."], "values": {"formation_energy_eV_per_atom": -1.938, "energy_above_hull_meV_per_atom": 4, "band_gap_eV": 1.86, "gap_is_direct": false, "least_direct_gap_eV": 2.36, "density_g_per_cm3": 5.52, "volume_Å3_per_atom": 23.88, "magnetic_order_without_4f_moments": "none", "dimensions_of_bonding": 3, "is_polar": false, "nearest_neighbours_Å": {"Li–Se": 2.8, "Tm–Se": 2.83, "Pm–Se": 2.92}, "neighbours": {"Li1": "6 Se (4 at 2.84 and 2 at 2.93 Å) [LiSe₆ octahedron]", "Li2": "6 Se (2 at 2.80, 2 at 2.83 and 2 at 2.97 Å) [LiSe₆ octahedron, angles 85 to 93°]", "Pm": "6 Se (4 at 2.92 and 2 at 2.93 Å) [PmSe₆ octahedron]", "Tm": "6 Se (2 at 2.83 and 4 at 2.84 Å) [TmSe₆ octahedron]", "Se1": "3 Li (2 at 2.80 and 1 at 2.93 Å), 1 Tm at 2.83 Å and 2 Pm at 2.92 Å", "Se2": "3 Li (1 at 2.83, 1 at 2.84 and 1 at 2.97 Å), 1 Tm at 2.84 Å and 2 Pm at 2.92 and 2.93 Å"}, "shortest_distances_of_other_pairs_Å": {"Li–Li": 4.0, "Li–Tm": 4.0}, "lowest_mixture_of_other_formulas": [{"formula": "LiPmSe2", "space_group": "R-3m", "share_of_atoms": 0.667, "formation_energy_eV_per_atom": -1.931, "structure_is_by_analogy": true}, {"formula": "LiTmSe2", "space_group": "R-3m", "share_of_atoms": 0.333, "formation_energy_eV_per_atom": -1.961, "structure_is_by_analogy": true}], "energy_above_that_mixture_meV_per_atom": 4}, "structure": {"cell": {"a": 7.129, "b": 12.356, "c": 6.923, "beta": 109.97}, "sites": [["Li", "2a", 0, 0, 0], ["Li", "4g", 0, 0.3383, 0], ["Pm", "4h", 0, 0.1671, 0.5], ["Tm", "2d", 0, 0.5, 0.5], ["Se", "4i", 0.2604, 0, 0.7522], ["Se", "8j", 0.2459, 0.3386, 0.7543]], "relaxed_in": "r²SCAN", "before_relaxation": {"source": "a calculated one from the Alexandria database", "space_group": "C2/m", "cell": {"a": 7.147, "b": 12.382, "c": 6.934, "beta": 110.08}, "sites": [["Li", "2a", 0, 0, 0], ["Li", "4g", 0, 0.3362, 0], ["Pm", "4h", 0, 0.1669, 0.5], ["Tm", "2d", 0, 0.5, 0.5], ["Se", "4i", 0.2608, 0, 0.7541], ["Se", "8j", 0.2473, 0.3381, 0.7562]]}}, "notes_on_the_results": {"notes": ["Through its 6 Se, each Li shares edges with 6 Li, 4 Pm and 2 Tm, and corners with 4 Pm and 2 Tm. Through its 6 Se, Pm shares edges with 6 Li, 3 Pm and 3 Tm, and corners with 6 Li. Through its 6 Se, Tm shares edges with 6 Li and 6 Pm, and corners with 6 Li.", "No moments survive from a start with parallel spins.", "The band gap is indirect, from Γ to the zone-boundary point k = (0, 1, 0). The least direct gap lies at the zone-boundary point k = (0.5, 0.5, −0.5). Here k is in the reciprocal axes of the conventional cell."]}, "run_times": {"relaxation_and_ground_state": ["The learned potential PET-OMat, first guess at the structure, which DFT may not use (12 atoms): 9 s on 4 vCPUs (Intel Xeon).", "Our DFT code, r²SCAN single point, 2 runs (12 atoms): 29 s (135 k-points) and 36 s (36 k-points, spin-polarised) on 4 vCPUs (Intel Xeon).", "Our DFT code, r²SCAN relaxation (12 atoms, 36 k-points, 6 steps): 26 s on 4 vCPUs (Intel Xeon).", "Our DFT code, r²SCAN single point with band energies (12 atoms, 36 k-points, bands at 65 k-points): 13 s on 16 vCPUs (Intel Xeon).", "Our DFT code, r²SCAN single point with band energies, 2 runs (12 atoms, 36 k-points): 17 s (bands at 15 k-points) and 32 s (bands at 32 k-points) on 4 vCPUs (Intel Xeon).", "Together these used 13 vCPU-minutes."]}}